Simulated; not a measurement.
{"formula": "Sr2Mg3In2", "space_group": "C2/m", "property": "relaxed structure and formation energy", "method": {"name": "r²SCAN", "program": "dft", "known_error": "On alloys and other crystals with few anions or none in our tests, it missed measured formation enthalpies by 0.05 eV per atom and volumes by 1.5% on average. Its competing phases and elements may have used any of our builds. Put on one zero, their energies agreed within 0.13 meV per atom in nine of ten, but about one magnetic run in fifty ended in another state."}, "notes": ["A learned potential took the relaxation's first steps, and DFT finished it. No distortion of lower symmetry was looked for, except any that an order of spins or orbitals brings, so the crystal may be unstable against one.", "The hull is built from a list of measured and predicted phases of these elements, in the same method. Most of those were relaxed by a learned potential and then loosely by DFT, which in a few left the potential's cell as it was.", "The states at the Fermi level are averaged over about 0.1 eV.", "A label such as Mg1 counts that element's sites, in the structure's order.", "The formation energy is relative to fcc Sr (ferromagnetic in r²SCAN, unlike the real metal; the moments lower that metal by about 8 meV per Sr atom), hcp Mg and tetragonal In.", "Our list of phases has no other structure of this formula, so none was compared."], "caution": "Some of these results are doubtful; see the notes after them.", "values": {"formation_energy_eV_per_atom": -0.318, "energy_above_hull_meV_per_atom": 49, "cohesive_energy_eV_per_atom": 2.25, "band_gap_eV": 0.0, "states_at_fermi_level_per_eV_per_atom": 0.5, "unenhanced_sommerfeld_coefficient_mJ_per_K2_per_mol_of_atoms": 1.17, "density_g_per_cm3": 3.81, "volume_Å3_per_atom": 29.73, "magnetic_order": "ferromagnetic", "kind_of_order_is_decided_in_this_method": false, "net_moment_μB_per_formula_unit": 0.26, "dimensions_of_bonding": 3, "is_polar": false, "nearest_neighbours_Å": {"Mg–In": 3.0, "Mg–Mg": 3.06, "Sr–In": 3.48}, "neighbours": {"Sr": "4 In (1 at 3.48, 2 at 3.50 and 1 at 3.54 Å), 8 Mg at 3.51 to 3.85 Å and 3 Sr (2 at 4.17 and 1 at 4.30 Å) [1 more In at 4.21 Å]", "Mg1": "2 Mg at 3.06 Å, 4 In at 3.10 Å and 6 Sr (4 at 3.84 and 2 at 3.85 Å)", "Mg2": "3 In (2 at 3.00 and 1 at 3.04 Å), 2 Mg at 3.06 and 3.35 Å and 5 Sr (2 at 3.51, 1 at 3.74 and 2 at 3.81 Å)", "In": "5 Mg (2 at 3.00, 1 at 3.04 and 2 at 3.10 Å) and 4 Sr (1 at 3.48, 2 at 3.50 and 1 at 3.54 Å)"}, "shortest_distances_of_other_pairs_Å": {"In–In": 3.79}, "lowest_mixture_of_other_formulas": [{"formula": "SrMgIn", "space_group": "P4/nmm", "share_of_atoms": 0.857, "formation_energy_eV_per_atom": -0.428, "structure_is_by_analogy": true}, {"formula": "Mg", "share_of_atoms": 0.143}], "energy_above_that_mixture_meV_per_atom": 49}, "structure": {"cell": {"a": 11.967, "b": 4.898, "c": 7.749, "beta": 113.6}, "sites": [["Sr", "4i", 0.3514, 0, 0.2268], ["Mg", "2a", 0, 0, 0], ["Mg", "4i", 0.1159, 0, 0.4309], ["In", "4i", 0.3578, 0, 0.7734]], "relaxed_in": "r²SCAN", "before_relaxation": {"source": "a calculated one from the Alexandria database", "space_group": "C2/m", "cell": {"a": 11.982, "b": 4.93, "c": 7.78, "beta": 113.86}, "sites": [["Sr", "4i", 0.351, 0, 0.2282], ["Mg", "2a", 0, 0, 0], ["Mg", "4i", 0.1109, 0, 0.4301], ["In", "4i", 0.3569, 0, 0.773]]}}, "notes_on_the_results": {"notes": ["The relaxed crystal is itself among the listed phases, one from Alexandria.", "The magnetic order is undecided, since no order with opposed spins was tried. DFT often gives a metal weak moments that the real one lacks, so this one's may not be real."]}, "run_times": {"relaxation_and_ground_state": ["The learned potential PET-MAD, first guess at the structure, which DFT may not use (7 atoms): 16 s on 4 vCPUs (AMD EPYC).", "r²SCAN single point, 4 runs (7 atoms): from 12 s (200 k-points, light settings) to 21 s (200 k-points, spin-polarised, light settings) on 4 vCPUs (AMD EPYC), summing to 67 s.", "r²SCAN single point, 2 runs (7 atoms, 480 k-points): 8 s and 19 s (spin-polarised) on 16 vCPUs (AMD EPYC).", "r²SCAN relaxation, 3 runs (7 atoms): from 16 s (480 k-points, 4 steps) to 26 s (480 k-points, spin-polarised, 3 steps) on 16 vCPUs (AMD EPYC), summing to 60 s.", "r²SCAN single point with band energies (7 atoms, 480 k-points, bands at 298 k-points, spin-polarised): 27 s on 16 vCPUs (AMD EPYC).", "Together these used 36 vCPU-minutes."]}}